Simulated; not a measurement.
{"formula": "In2SiTe", "space_group": "I-42d", "property": "lattice thermal conductivity", "of": {"temperature_K": 600}, "method": {"name": "the phonons' Boltzmann equation with three-phonon, four-phonon and isotope scattering, and wave-like tunnelling between branches, on forces from r²SCAN+rVV10", "program": "The DFT code, phono3py 4.13 and FourPhonon 1.3, with our own scripts for the force constants", "known_error": "In our test of r²SCAN near 300 K on 44 crystals that are bonded in three dimensions, it lay typically 13% above single crystals' measured values and 50% above polycrystals', and one in ten was off by a factor of 2."}, "notes": ["The crystal is taken as perfectly ordered, and any mixing of its elements on one kind of site, as in a solid solution, would usually lower the conductivity, and greatly if their masses differ widely.", "The conductivity is a mean over directions, for the perfect lattice as it is at 0 K, whether or not that survives to this temperature.", "The force constants were fitted to the forces in 140 randomly displaced supercells, with Born charges found by perturbation theory with r²SCAN.", "The strongest bonds set the cubic forces' share, which says little of a loosely held atom.", "The carriers' medians are weighted by the heat that each mode carries, and that of the free path needn't be the product of the other two. These medians follow whichever modes still carry the heat, so more scattering can raise them.", "Branches are counted from the lowest at each wavevector.", "The phonons' mesh has 1,210 wavevectors, and a listed mode's share of the heat is that of all its equivalent wavevectors together. The modes nearest Γ also stand for the longer waves that the mesh misses, so their shares, and those of the lowest frequencies, depend on the mesh. The four-phonon rates are sampled at random, so the lifetime and share of a mode that is scattered mostly that way can be far off.", "Tunnelling between branches is in the conductivity, and is left out of the shares of the heat and of the medians.", "The grains' walls are taken to scatter every phonon. The values by axis within one grain have the bulk crystal's tunnelling.", "Wavevectors q are in the reciprocal axes of the conventional cell.", "The values leave out spin–orbit coupling.", "The remaining notes are on the crystal's structure and ground state.", "Without spin–orbit coupling, a narrow gap in r²SCAN+rVV10 of a compound of Sb, Te, Hg or Tl can be too wide as well as too narrow.", "With spin–orbit coupling a gap in r²SCAN+rVV10 is usually too narrow, so it needn't be nearer the real one than the gap without."], "values": {"conductivity_W_per_m_K": 2.6, "conductivity_by_axis_W_per_m_K": {"a": 2.7, "b": 2.7, "c": 2.3}, "isotopically_pure_conductivity_W_per_m_K": 2.6, "conductivity_in_100_nm_grains_W_per_m_K": 1.7, "conductivity_by_axis_within_one_100_nm_grain_W_per_m_K": {"a": 1.8, "b": 1.8, "c": 1.4}, "frequency_below_which_heat_is_carried_in_100_nm_grains_cm-1": {"50%": 40, "90%": 98}, "percent_of_heat_by_the_lowest_three_branches_in_100_nm_grains": 58, "lattice_thermal_diffusivity_mm2_per_s": 2.0, "isochoric_heat_capacity_MJ_per_m3_K": 1.29, "heat_carriers": {"median_free_path_nm": 44, "median_speed_km_per_s": 1.7, "median_lifetime_ps": 24, "percent_of_heat_capacity_that_carries_half_the_heat": 1.1}, "frequency_below_which_heat_is_carried_cm-1": {"50%": 31, "90%": 76}, "percent_of_heat_by_frequency_cm-1": {"0 to 20": 28, "20 to 40": 37, "40 to 60": 18, "60 to 80": 7, "80 to 100": 4, "100 to 120": 3, "over 120": 2}, "percent_of_heat_by_branch": {"1": 28, "2": 21, "3": 23, "4": 5, "5": 4, "6": 4, "7 to 24": 15}, "modes_that_carry_the_most_heat": [{"branch": 3, "at": "q = (1/11, 0, 0)", "equivalent_wavevectors": 4, "frequency_cm-1": 17, "speed_km_per_s": 3.6, "lifetime_ps": 110, "percent_of_heat": 5.5}, {"branch": 1, "at": "q = (1/11, 0, 1/5)", "equivalent_wavevectors": 8, "frequency_cm-1": 12, "speed_km_per_s": 1.6, "lifetime_ps": 190, "percent_of_heat": 3.6}, {"branch": 3, "at": "q = (0, 0, 1/5)", "equivalent_wavevectors": 2, "frequency_cm-1": 19, "speed_km_per_s": 3.6, "lifetime_ps": 100, "percent_of_heat": 3.0}, {"branch": 3, "at": "q = (1/11, 0, 1/5)", "equivalent_wavevectors": 8, "frequency_cm-1": 28, "speed_km_per_s": 3.7, "lifetime_ps": 30, "percent_of_heat": 3.0}, {"branch": 3, "at": "q = (1/11, 1/11, 0)", "equivalent_wavevectors": 4, "frequency_cm-1": 27, "speed_km_per_s": 3.8, "lifetime_ps": 55, "percent_of_heat": 2.7}, {"branch": 2, "at": "q = (1/11, 0, 0)", "equivalent_wavevectors": 4, "frequency_cm-1": 11, "speed_km_per_s": 2.2, "lifetime_ps": 120, "percent_of_heat": 2.3}, {"branch": 1, "at": "q = (1/11, 0, 0)", "equivalent_wavevectors": 4, "frequency_cm-1": 11, "speed_km_per_s": 2.3, "lifetime_ps": 100, "percent_of_heat": 2.1}, {"branch": 2, "at": "q = (1/11, 1/11, 1/5)", "equivalent_wavevectors": 8, "frequency_cm-1": 16, "speed_km_per_s": 1.7, "lifetime_ps": 98, "percent_of_heat": 1.8}], "heat_capacity_weighted_anharmonic_linewidth_percent_of_frequency": 2.1, "that_linewidth_without_four_phonon_scattering_percent": 1.0, "cubic_forces_at_classical_thermal_displacements_percent_of_harmonic": 27, "four_phonon_percent_of_heat_carrying_phonons_scattering": 31, "tunnelling_percent_of_conductivity": 4}, "structure": {"cell": {"a": 6.312, "c": 12.643}, "sites": [["In", "8d", 0.2011, 0.25, 0.125], ["Si", "4a", 0, 0, 0], ["Te", "4b", 0, 0, 0.5]], "relaxed_in": "r²SCAN+rVV10", "starting_structure": "a calculated one from the Alexandria database"}, "ground_state": {"method": "r²SCAN+rVV10", "program": "dft", "energy_above_hull_meV_per_atom": 81, "magnetic_order": "none"}, "notes_on_the_results": {"notes": ["The conductivity would be 55% higher without four-phonon scattering, and unchanged in the relaxation-time approximation.", "Our own correction for the longest sound waves, which phono3py's mesh samples poorly, gives 12% of the conductivity.", "Tunnelling isn't calculated again for the mean values without four-phonon scattering, with one isotope of each element and in grains, but is held at 0.10 W/(m K).", "By the fitted force constants, the lowest optical mode at Γ is 41 cm⁻¹, moving the atoms mostly perpendicular to c, with 70% of its kinetic energy on In and 28% on Te; and the lowest mode of the waves that double the cell, at q = (1/2, 1/2, 0), is 32 cm⁻¹, moving the atoms mostly perpendicular to c, with 64% of its kinetic energy on In and 31% on Te. Under 40 cm⁻¹ the fit can be off by tens of cm⁻¹, and can hide a weak instability.", "A separate calculation of its harmonic spectrum, by frozen waves, found no imaginary mode at its own wavevectors."]}, "run_times": {"this_property": ["Drawing of randomly displaced supercells: 1 s on 4 vCPUs (AMD EPYC).", "r²SCAN+rVV10 single point, 128 runs: from 9 s (24 atoms, 12 k-points) to 33 s (40 atoms, 6 k-points) on 16 vCPUs, summing to 31 min.", "r²SCAN+rVV10 single point, 16 runs (24 atoms, 9 k-points): 19 to 24 s each on 4 vCPUs (AMD EPYC), summing to 5.7 min.", "r²SCAN DFPT permittivity and Born charges with their ground state (8 atoms, 5×5×5 k-mesh, 7×7×7 k-mesh for the density and further k-points of its own for the field's response): 91 s on 16 vCPUs (AMD EPYC).", "phono3py and FourPhonon, phonon Boltzmann transport with three-phonon scattering and randomly sampled four-phonon processes, after a fit of force constants to given forces (8 atoms, 1,210 three-phonon q-points): 2.7 min on 16 vCPUs (AMD EPYC).", "Together these used 9.8 vCPU-hours."]}}